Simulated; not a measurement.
{"formula": "Pd3CuGa2", "space_group": "Ibam", "property": "relaxed structure and formation energy", "method": {"name": "r²SCAN", "program": "dft", "known_error": "On alloys and other crystals with few anions or none in our tests, it missed measured formation enthalpies by 0.05 eV per atom and volumes by 1.5% on average. Its competing phases and elements may have used any of our builds. Put on one zero, their energies agreed within 0.13 meV per atom in nine of ten, but about one magnetic run in fifty ended in another state."}, "notes": ["A learned potential took the relaxation's first steps, and DFT finished it. No distortion of lower symmetry was looked for, except any that an order of spins or orbitals brings, so the crystal may be unstable against one.", "The hull is built from a list of measured and predicted phases of these elements, in the same method. Most of those were relaxed by a learned potential and then loosely by DFT, which in a few left the potential's cell as it was.", "In our tests the cohesive energies of 22 transition metals missed by 0.4 eV per atom on average, and a compound carries its elements' errors in proportion.", "The states at the Fermi level are averaged over about 0.1 eV.", "A label such as Pd1 counts that element's sites, in the structure's order.", "The formation energy is relative to fcc Pd (ferromagnetic in r²SCAN, unlike the real metal; the moments lower that metal by about 10 meV per Pd atom), fcc Cu and α-Ga.", "Our list of phases has no other structure of this formula, so none was compared."], "structure": {"cell": {"a": 5.117, "b": 13.157, "c": 5.198}, "sites": [["Pd", "4a", 0, 0, 0.25], ["Pd", "8j", 0.2233, 0.3229, 0], ["Cu", "4b", 0.5, 0, 0.25], ["Ga", "8j", 0.2358, 0.1349, 0]], "relaxed_in": "r²SCAN", "before_relaxation": {"source": "a calculated one from the Alexandria database", "space_group": "Ibam", "cell": {"a": 5.173, "b": 13.336, "c": 5.26}, "sites": [["Pd", "4a", 0, 0, 0.25], ["Pd", "8j", 0.2214, 0.3234, 0], ["Cu", "4b", 0.5, 0, 0.25], ["Ga", "8j", 0.2327, 0.1355, 0]]}}, "values": {"formation_energy_eV_per_atom": -0.5, "energy_above_hull_meV_per_atom": 49, "cohesive_energy_eV_per_atom": 4.15, "band_gap_eV": 0.0, "states_at_fermi_level_per_eV_per_atom": 0.27, "unenhanced_sommerfeld_coefficient_mJ_per_K2_per_mol_of_atoms": 0.63, "density_g_per_cm3": 9.91, "volume_Å3_per_atom": 14.58, "magnetic_order": "none", "dimensions_of_bonding": 3, "is_polar": false, "nearest_neighbours_Å": {"Pd–Ga": 2.47, "Pd–Cu": 2.56}, "neighbours": {"Pd1": "4 Ga at 2.51 Å, 2 Cu at 2.56 Å and 6 Pd (2 at 2.60 and 4 at 3.02 Å) [cuboctahedron]", "Pd2": "5 Ga at 2.47 to 2.68 Å, 2 Cu at 2.90 Å and 2 Pd at 3.02 Å", "Cu": "6 Pd (2 at 2.56 and 4 at 2.90 Å), 4 Ga at 2.58 Å and 2 Cu at 2.60 Å [distorted cuboctahedron]", "Ga": "7 Pd at 2.47 to 2.68 Å and 2 Cu at 2.58 Å"}, "shortest_distances_of_other_pairs_Å": {"Ga–Ga": 3.55}, "lowest_mixture_of_other_formulas": [{"formula": "Pd2CuGa", "space_group": "I4/mmm", "share_of_atoms": 0.667, "formation_energy_eV_per_atom": -0.495, "structure_is_from": "OQMD"}, {"formula": "PdGa", "space_group": "P2_13", "share_of_atoms": 0.333, "formation_energy_eV_per_atom": -0.656, "structure_is_from": "the Materials Project"}], "energy_above_that_mixture_meV_per_atom": 49}, "notes_on_the_results": {"notes": ["No lower state came from starting with parallel spins.", "Its electrons could fill whole bands, but these overlap the next by at least 1.78 eV."]}, "run_times": {"relaxation_and_ground_state": ["The learned potential PET-MAD, first guess at the structure, which DFT may not use (12 atoms): 13 s on 4 vCPUs (AMD EPYC).", "r²SCAN single point, 5 runs (12 atoms): from 7 s (200 k-points, light settings) to 24 s (200 k-points, spin-polarised, light settings) on 4 vCPUs, summing to 78 s.", "r²SCAN relaxation, 2 runs (12 atoms): 18 s (200 k-points, 5 steps) and 20 s (480 k-points, 4 steps) on 16 vCPUs.", "r²SCAN single point with band energies (12 atoms, 243 k-points, bands at 215 k-points): 15 s on 16 vCPUs (AMD EPYC).", "Together these used 20 vCPU-minutes."]}}